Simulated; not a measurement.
{"fragment": "CH2OH", "formula": "CH3O", "face": "NbSi₂(10-12)", "about": "Part of a network of reactions for the thermal atomic layer deposition of NbSi2 on itself. The slab was cut from the crystal at rev-vdW-DF2's lattice (a = 4.810, c = 6.607 Å), and is 7.6 Å thick, with its lowest 52% of atoms held and Si outermost. In rev-vdW-DF2 it had the lowest surface energy, by only 1 to 3%, of 24 endings of 6 low-index faces that aren't polar, each in its smallest cell, at chemical potentials midway between those of the film's equilibria with its two neighbouring solids. In rev-vdW-DF2's tests of this slab with Cl, CO and an adatom, a finer k-mesh than the energies' moved an energy of adsorption by up to 0.006 eV (0.5%), a wider cell (where the site was the same) by 0.01 eV (1.0%), and more held layers by 0.03 eV (2.5%), where the percentages are of those energies' mean size.", "method": "Plane-wave PAW DFT. rev-vdW-DF2 made the structures and vibrations, from starts that learned potentials proposed, and r²SCAN+rVV10, optB88-vdW and RPBE are single points on those structures. optB88-vdW is close kin to rev-vdW-DF2, so their agreement shows little, and RPBE has no dispersion, so it binds large fragments too weakly. A star marks what is adsorbed. Each fragment is alone in its cell on a clean face, where a film that grows is crowded and rough. Energies are electronic, with no zero-point energy unless they say so. The slab is Nb27Si60, with its lowest 45 atoms held, in a cell of 1.53 nm² by 22.5 Å, with a dipole correction. Its k-mesh is 2×2 shifted for structures and 3×3 shifted for energies, which are extrapolated from a Gaussian smearing of 0.2 eV. Each energy had a search for lower electronic states. rev-vdW-DF2's also tested for a magnet, and the other methods have spin only where it found one. Free molecules and solids were relaxed in rev-vdW-DF2 too, in cells and meshes of their own, and each method has one cutoff for them and the slab. Atoms count as bonded within 1.22 times the sum of their covalent radii plus 0.1 Å, and hollows of different stacking aren't told apart. Wavenumbers are with the slab held still, so by the reduced mass the stretch of a bond to one of its atoms is too low, by up to about half where that atom is much the lighter.", "search": "The learned potential PET-MAD relaxed 40 starts, which were made by docking it at random sites. It then tried 16 changes to the lowest. Another learned potential relaxed 96 more starts. DFT relaxed 3 of the proposed structures.", "known_errors": ["Against 9 binding energies of H, O and small molecules on Ru, Rh and Ir, derived from measurements, the mean absolute error was 0.33 eV (29% of the mean size) in rev-vdW-DF2, 0.49 (43%) in r²SCAN+rVV10, 0.33 (29%) in optB88-vdW and 0.29 (25%) in RPBE. In rev-vdW-DF2, all of them were too strong. RPBE's error is mostly that of NH₃ and two alkanes, which it binds too weakly or not at all. In rev-vdW-DF2, 7 differences between them of over 0.2 eV (0.61 on average) were 25% off, and 100% had the right sign. So rev-vdW-DF2 missed our pass mark (0.2 eV and 25%, with differences under 50% off and 85% right in sign). Trends between faces are barely tested. No measured case had a halogen, a precursor or a large ligand, or was on Mo or a compound.", "A random 75 early fragments were searched again, about three times as hard and from another seed. In rev-vdW-DF2 that found a state over 0.1 eV lower (3% of a mean formation energy) in 6 of them, by at most 0.8 eV. The larger ones among them had had about 50 to 65 starts on PET-MAD, where later ones have 112."], "formation_energy_eV": {"reaction": "CH4(g) + H2O(g) → CH2OH* + 1.5 H2(g)", "rev-vdW-DF2": 0.64, "r²SCAN+rVV10": 0.65, "optB88-vdW": 0.59, "RPBE": 1.45, "range": "0.86 eV, 103% of their mean size (0.06 eV without RPBE)", "signs": "agree"}, "in_rev-vdW-DF2": {"bonded": "C to 1 Si; O to 1 Nb", "bonds_to_the_slab_Å": {"C1–Si(s)": [1.93], "O4–Nb(s)": [2.32]}, "own_bonds_Å": {"C1–H2": 1.1, "C1–H3": 1.1, "C1–O4": 1.47, "O4–H5": 0.98}, "bader_charge_e": -0.69, "bader_charges_e": {"C1": -0.23, "H2": 0.05, "H3": 0.04, "O4": -1.09, "H5": 0.55}, "work_function_eV": {"clean": 4.98, "with_it": 4.7}, "d_band_centre_of_the_bonded_atoms_when_clean_eV": 0.61, "largest_move_of_a_slab_atom_Å": 0.21, "poses_and_their_eV_above_it_on_the_structures_mesh": [["C to 1 Si; O to 1 Nb", 0.0], ["C to 1 Si; O to 1 Nb", 0.09], ["C to 1 Si; O to 1 Nb", 0.17]], "structure_Å": "C1 0.00 0.00 1.32; H2 0.86 -0.38 1.89; H3 -0.56 0.70 1.95; O4 -0.84 -1.17 1.02; H5 -1.78 -0.88 0.98; Si(s) 0.55 0.74 -0.37; Nb(s) -0.41 -1.92 -1.13"}, "run_times": ["a search for a fragment's poses with the learned potential PET-MAD (92 atoms): 137 s on 16 vCPUs (AMD EPYC).", "relaxations with a learned potential, and not DFT (92 atoms): 14 s on one shared H100.", "rev-vdW-DF2 relaxation of a slab, 4 runs (87 to 92 atoms): 33 to 217 s each on 16 vCPUs (AMD EPYC, Intel Xeon).", "rev-vdW-DF2 single point on a slab, with a search for lower electronic states, 3 runs (87 to 92 atoms): 16 to 225 s each on 16 vCPUs (AMD EPYC).", "r²SCAN+rVV10 single point on a slab, with a search for lower electronic states, 2 runs (87 to 92 atoms): 116 to 126 s each on 16 vCPUs (AMD EPYC).", "optB88-vdW single point on a slab, with a search for lower electronic states, 2 runs (87 to 92 atoms): 36 to 39 s each on 16 vCPUs (AMD EPYC).", "RPBE single point on a slab, with a search for lower electronic states, 2 runs (87 to 92 atoms): 31 s each on 16 vCPUs (AMD EPYC).", "rev-vdW-DF2 force constants of an adsorbate by finite differences in the DFT code (92 atoms): 489 s on 16 vCPUs (AMD EPYC)."]}